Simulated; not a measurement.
{"formula": "FeGeSbO6", "space_group": "P4_2nm", "property": "band gap and magnetic moments under pressure", "method": {"name": "r²SCAN+U (U = 2.5 eV on Fe), from cells of slightly less and more volume with the shape and atoms relaxed, at 0 K", "program": "dft", "known_error": "In our tests of r²SCAN on nine mostly stiff crystals without moments, the gap's dE/d ln V was on average 1.0 eV from the measured one and its dE/dP 7 meV per GPa, though a soft crystal's error per GPa can be many times that, and those tests say nothing of a magnet's slopes."}, "notes": ["The slopes leave out spin–orbit coupling, which can change them.", "The remaining notes are on the crystal's structure and ground state.", "In our tests on oxides, the gap in r²SCAN with a U missed measured ones by 0.5 eV on average, and was about as often too wide as too narrow.", "r²SCAN+U can choose the wrong magnetic order, or give one to a crystal that really has none."], "structure": {"cell": {"a": 4.569, "c": 9.025}, "sites": [["Fe", "2a", 0, 0, 0], ["Ge", "2a", 0, 0, 0.3323], ["Sb", "2a", 0, 0, 0.6668], ["O", "4c", 0.1918, 0.1918, 0.1741], ["O", "4c", 0.1893, 0.1893, 0.4936], ["O", "4c", 0.2037, 0.2037, 0.8306]], "relaxed_in": "r²SCAN+U (U = 2.5 eV on Fe)", "starting_structure": "a guess, made by putting other elements into another crystal's structure, and relaxing or resizing it with learned potentials"}, "values": {"gap_slope_with_pressure_meV_per_GPa": 11.5, "gap_slope_with_log_volume_eV": -2.53, "least_direct_gap_slope_with_log_volume_eV": -2.5, "log_moment_slope_with_log_volume": 0.02, "hydrostatic_bulk_modulus_GPa": 219}, "ground_state": {"method": "r²SCAN+U", "program": "dft", "energy_above_hull_meV_per_atom": 8, "band_gap_eV": 2.44, "band_gap_with_spin_orbit_eV": 2.44, "magnetic_order": "antiferromagnetic"}, "notes_on_the_results": {"notes": ["With 2% less and more volume (steps of 0.02 in ln V), and the shape and atoms relaxed, in the same magnetic order, the pressure changes by +4.62 and −4.15 GPa, which is a bulk modulus of 219 GPa. Each 1% of volume changes a by 0.40% and c by 0.19%.", "The r²SCAN+U gap changes by +52 meV when squeezed and by −49 meV when stretched, so dE/d ln V is −2.53 eV and dE/dP is 11.5 meV per GPa.", "The least direct gap changes by +51 meV when squeezed and by −49 meV when stretched, so its dE/d ln V is −2.50 eV and its dE/dP is 11.4 meV per GPa.", "The integral of the spin density's size, which is 0.55 μB per atom, changes by −0.04% when squeezed and by +0.03% when stretched, so d ln m/d ln V is 0.02."]}, "run_times": {"this_property": ["r²SCAN+U relaxation in a fixed cell, 7 runs (36 atoms, 108 k-points, spin-polarised): from 79 s (3 steps) to 1.8 min (4 steps) on 16 vCPUs (AMD EPYC), summing to 11 min.", "r²SCAN+U single point with band energies, 3 runs (36 atoms, 108 k-points, bands at 47 k-points, spin-polarised): 69 to 83 s each on 16 vCPUs (AMD EPYC), summing to 3.7 min.", "Together these used 3.9 vCPU-hours."]}}